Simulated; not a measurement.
{"formula": "Zn2HfO4", "space_group": "C2/m", "property": "lattice thermal conductivity", "of": {"temperature_K": 300}, "method": {"name": "the phonons' Boltzmann equation with three-phonon, four-phonon and isotope scattering, and wave-like tunnelling between branches, on forces from r²SCAN", "program": "The DFT code, phono3py 4.13 and FourPhonon 1.3, with our own scripts for the force constants", "known_error": "In our test of r²SCAN near 300 K on 44 crystals that are bonded in three dimensions, it lay typically 13% above single crystals' measured values and 50% above polycrystals', and one in ten was off by a factor of 2."}, "notes": ["The crystal is taken as perfectly ordered, and any mixing of its elements on one kind of site, as in a solid solution, would usually lower the conductivity, and greatly if their masses differ widely.", "The conductivity is a mean over directions, for the perfect lattice as it is at 0 K, whether or not that survives to this temperature.", "The force constants were fitted to the forces in 206 randomly displaced supercells, with Born charges found by perturbation theory with r²SCAN.", "The strongest bonds set the cubic forces' share, which says little of a loosely held atom.", "The carriers' medians are weighted by the heat that each mode carries, and that of the free path needn't be the product of the other two. These medians follow whichever modes still carry the heat, so more scattering can raise them.", "The carriers' speed along a direction is only its part that way, and the figures that name no direction are of the mean.", "Branches are counted from the lowest at each wavevector.", "The phonons' mesh has 1,530 wavevectors, and a listed mode's share of the heat is that of all its equivalent wavevectors together. The modes nearest Γ also stand for the longer waves that the mesh misses, so their shares, and those of the lowest frequencies, depend on the mesh.", "Tunnelling between branches is in the conductivity, and is left out of the shares of the heat and of the medians.", "The grains' walls are taken to scatter every phonon. The values by axis within one grain have the bulk crystal's tunnelling.", "An element's sites are numbered in the order in which the structure lists them.", "Wavevectors q are in the reciprocal axes of the conventional cell.", "The values leave out spin–orbit coupling.", "The remaining notes are on the crystal's structure and ground state.", "The gap in r²SCAN is typically 20 to 30% too narrow, by our tests."], "values": {"conductivity_W_per_m_K": 12, "conductivity_by_axis_W_per_m_K": {"a": 8.4, "b": 17, "c": 12}, "principal_conductivities_W_per_m_K": [8.0, 12, 17], "isotopically_pure_conductivity_W_per_m_K": 13, "conductivity_in_100_nm_grains_W_per_m_K": 6.9, "conductivity_by_axis_within_one_100_nm_grain_W_per_m_K": {"a": 4.8, "b": 9.9, "c": 6.0}, "frequency_below_which_heat_is_carried_in_100_nm_grains_cm-1": {"50%": 77, "90%": 230}, "percent_of_heat_by_the_lowest_three_branches_in_100_nm_grains": 62, "lattice_thermal_diffusivity_mm2_per_s": 4.8, "isochoric_heat_capacity_MJ_per_m3_K": 2.57, "heat_carriers": {"median_free_path_nm": 74, "median_speed_km_per_s": 2.7, "median_lifetime_ps": 25, "percent_of_heat_capacity_that_carries_half_the_heat": 0.97}, "heat_carriers_along_the_best_direction": {"median_speed_km_per_s": 2.4, "median_lifetime_ps": 20, "percent_of_heat_capacity_that_carries_half_the_heat": 0.99}, "heat_carriers_along_the_worst_direction": {"median_speed_km_per_s": 1.7, "median_lifetime_ps": 24, "percent_of_heat_capacity_that_carries_half_the_heat": 0.68}, "frequency_below_which_heat_is_carried_cm-1": {"50%": 54, "90%": 170}, "percent_of_heat_by_frequency_cm-1": {"0 to 25": 18, "25 to 50": 28, "50 to 75": 24, "75 to 100": 9, "100 to 125": 5, "125 to 150": 4, "150 to 175": 4, "175 to 200": 2, "200 to 225": 1, "225 to 250": 1, "over 250": 5}, "percent_of_heat_by_branch": {"1": 26, "2": 36, "3": 16, "4": 4, "5": 5, "6": 4, "7 to 21": 10}, "modes_that_carry_the_most_heat": [{"branch": 2, "at": "q = (0, 1/17, 0)", "equivalent_wavevectors": 2, "frequency_cm-1": 19, "speed_km_per_s": 3.0, "lifetime_ps": 360, "percent_of_heat": 2.8}, {"branch": 2, "at": "q = (0, 0, 1/9)", "equivalent_wavevectors": 2, "frequency_cm-1": 22, "speed_km_per_s": 2.9, "lifetime_ps": 260, "percent_of_heat": 2.2}, {"branch": 2, "at": "q = (0, 1/17, 1/9)", "equivalent_wavevectors": 4, "frequency_cm-1": 31, "speed_km_per_s": 3.4, "lifetime_ps": 110, "percent_of_heat": 2.1}, {"branch": 2, "at": "q = (1/5, 1/17, −1/9)", "equivalent_wavevectors": 4, "frequency_cm-1": 36, "speed_km_per_s": 3.5, "lifetime_ps": 110, "percent_of_heat": 2.1}, {"branch": 1, "at": "q = (1/5, 0, 0)", "equivalent_wavevectors": 2, "frequency_cm-1": 16, "speed_km_per_s": 2.6, "lifetime_ps": 340, "percent_of_heat": 2.0}, {"branch": 3, "at": "q = (0, 1/17, 0)", "equivalent_wavevectors": 2, "frequency_cm-1": 39, "speed_km_per_s": 6.2, "lifetime_ps": 60, "percent_of_heat": 1.9}, {"branch": 2, "at": "q = (1/5, 1/17, 0)", "equivalent_wavevectors": 4, "frequency_cm-1": 25, "speed_km_per_s": 3.3, "lifetime_ps": 120, "percent_of_heat": 1.9}, {"branch": 3, "at": "q = (1/5, 1/17, 0)", "equivalent_wavevectors": 4, "frequency_cm-1": 45, "speed_km_per_s": 5.7, "lifetime_ps": 35, "percent_of_heat": 1.7}], "heat_capacity_weighted_anharmonic_linewidth_percent_of_frequency": 2.2, "cubic_forces_at_classical_thermal_displacements_percent_of_harmonic": 18, "four_phonon_percent_of_heat_carrying_phonons_scattering": 8, "tunnelling_percent_of_conductivity": 2}, "structure": {"cell": {"a": 11.036, "b": 3.248, "c": 5.208, "beta": 107.43}, "sites": [["Zn", "4i", 0.3345, 0, 0.4068], ["Hf", "2a", 0, 0, 0], ["O", "4i", 0.1448, 0, 0.3671], ["O", "4i", 0.4151, 0, 0.1344]], "relaxed_in": "r²SCAN", "starting_structure": "a calculated one from the Alexandria database"}, "ground_state": {"method": "r²SCAN", "program": "dft", "energy_above_hull_meV_per_atom": 68, "magnetic_order": "none"}, "notes_on_the_results": {"notes": ["The direction of the lowest principal value lies along the normal to b and c.", "The conductivity would be 9% higher without four-phonon scattering, and 1% lower in the relaxation-time approximation.", "Our own correction for the longest sound waves, which phono3py's mesh samples poorly, gives 13% of the conductivity.", "Tunnelling isn't calculated again for the mean values without four-phonon scattering, with one isotope of each element and in grains, but is held at 0.25 W/(m K).", "By the fitted force constants, the lowest optical mode at Γ is 84 cm⁻¹, with 75% of its kinetic energy on Zn and 25% on O (15% on O2 and 10% on O1); and the lowest mode of the waves that double the cell, at q = (1, 0, 1/2), is 51 cm⁻¹, with 56% of its kinetic energy on Hf and 34% on Zn.", "A separate calculation of its harmonic spectrum, by frozen waves, found no imaginary mode at its own wavevectors."]}, "run_times": {"this_property": ["Drawing of randomly displaced supercells: 1 s on 4 vCPUs (Intel Xeon).", "r²SCAN single point, 210 runs: from 5 s (21 atoms, 2×2×2 k-mesh) to 31 s (35 atoms, 12 k-points) on 4 vCPUs (AMD EPYC), summing to 48 min.", "r²SCAN DFPT permittivity and Born charges with their ground state (7 atoms, 120 k-points, further k-points of its own for the field's response): 19 s on 4 vCPUs (Intel Xeon 6975P-C).", "phono3py and FourPhonon, phonon Boltzmann transport with three-phonon scattering and randomly sampled four-phonon processes, after a fit of force constants to given forces (7 atoms, 1,530 three-phonon q-points): 5.8 min on 16 vCPUs (Intel Xeon).", "Together these used 4.8 vCPU-hours."]}}